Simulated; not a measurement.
{"formula": "CsTa3O6(SeO3)2", "space_group": "P-3m1", "property": "point defect", "of": {"defect": "C on O's site", "site": ["O", "6i", 0.4925, 0.5075, 0.8233]}, "method": {"name": "HSE06 supercell at one k-point, with the atoms held where r²SCAN left them after a search in PBEsol, and corrected for its size", "program": "VASP 6.6.1, with our DFT code for the band gap and the permittivities, and pydefect 0.10.1 for the correction"}, "notes": ["In such a compound of Ta, HSE06's gap may be too wide as well as too narrow, and the levels' depths err with it.", "The remaining notes are on the crystal's structure and ground state.", "In a wide-gap oxide of Ti, V, Nb, Ta, Mo or W, the gap in r²SCAN is typically 0 to 15% below the measured edge of absorption, by our tests."], "caution": "Some of these results are doubtful; see the notes after them.", "values": {"host_band_gap_eV": 4.14, "stable_charges": [4, 2, -2], "further_charges_may_be_stable": true, "transition_levels": [{"charges": "+4/+2", "above_valence_band_eV": 2.58, "below_conduction_band_eV": 1.56}, {"charges": "+2/-2", "above_valence_band_eV": 3.38, "below_conduction_band_eV": 0.77}]}, "structure": {"cell": {"a": 5.549, "c": 10.662}, "sites": [["Cs", "1a", 0, 0, 0], ["Ta", "1b", 0, 0, 0.5], ["Ta", "2d", "1/3", "2/3", 0.3016], ["Se", "2d", "1/3", "2/3", 0.7501], ["O", "6i", 0.1658, 0.8342, 0.3918], ["O", "6i", 0.4925, 0.5075, 0.8233]], "relaxed_in": "r²SCAN", "starting_structure": "a measured one from the Crystallography Open Database"}, "ground_state": {"method": "r²SCAN", "program": "our DFT code", "energy_above_hull_meV_per_atom": 0, "magnetic_order": "none"}, "notes_on_the_results": {"notes": ["Charges from +4 to −2 were calculated, in a supercell of 54 atoms whose images lie 9.6 Å apart. There, at one mean-value k-point, away from Γ, VASP relaxed 28 defect structures with PBEsol, and then, with r²SCAN, the best at each charge that the defect held. A relaxation stops, often at its first step in the second functional, once it is predicted to gain under 4 meV more in the first or 8 meV in the second, and that gain is counted. One that runs out of steps may have up to 50 meV left. The size correction (after Kumagai and Oba) uses a static permittivity of 8 to 61 by axis. Of two sites it is on the one that is lowest at a charge of −2, by 1.86 eV in PBEsol. Its other charges were started only there, and on another site its levels may differ.", "VASP then ran HSE06 on seven of the defect's structures and on the perfect cell, with the atoms held. Those are the states that were stable in r²SCAN or might become so, and the hybrid hasn't tested any other charge. The valence-band top is the perfect cell's highest level, moved by r²SCAN's step from its k-point to the true top, and the gap of 4.1 eV is HSE06's by our DFT code. These values leave out spin–orbit coupling, which narrows the ground state's gap by 0.08 eV.", "As the Fermi level rises through the gap, the defect's charge goes from +4 to +2, then −2. (+4/+2) lies 2.58 eV above the valence-band top and 1.56 eV below the conduction-band bottom. It takes more than one electron at once (negative U), and there the charge +3 lies 0.53 eV higher. (+2/−2) lies 3.38 eV above the valence-band top and 0.77 eV below the conduction-band bottom. It takes more than one electron at once (negative U), and there the charge +1 lies 0.71 eV higher by a hydrogen-like estimate, 0 lies 1.47 eV higher by a hydrogen-like estimate and −1 lies 0.89 eV higher.", "Counting from the valence-band top, the study from r²SCAN's energies, in the same gap, has (+4/+2) at 2.55 eV; (+2/−2) at 3.27 eV.", "At a charge of −2, it has 1 O at 1.20 Å, where O had 1 Se at 1.72 Å and 1 Ta at 2.14 Å (of which 1 Ta is now 2.34 Å away and 1 Se is now 2.18 Å away), and one O atom has moved 3.3 Å off its site. At a charge of +2, it has 2 O at 1.26 Å and 1 Se at 1.91 Å, where O had 1 Se at 1.72 Å and 1 Ta at 2.14 Å (of which 1 Ta is now 4.34 Å away), and lies 2.3 Å off the site, and one Se atom has moved 1.1 Å off its site. At a charge of +4, it has 2 O at 1.24 Å, where O had 1 Se at 1.72 Å and 1 Ta at 2.14 Å (of which 1 Ta is now 4.02 Å away and 1 Se is now 2.12 Å away), and lies 2.1 Å off the site, and one Se atom has moved 1.6 Å off its site.", "At a charge of −2, HSE06 leaves a force of 1.4 eV/Å, net of any in the perfect cell, on an atom, so that state might gain up to some tenths of an eV by relaxing.", "No charge more positive than +4 was calculated, though it may reach one, so a level may be missing. At a charge of +2 and +4 it has moved so far that it is really an interstitial beside a vacancy. Only the nearest neighbours are listed, so longer bonds may be left out."], "on_the_method": {"known_error": "Only two deep acceptors' levels were checked, which were 0.06 and 0.13 eV deeper than measured."}}, "run_times": {"this_property": ["Our DFT code, r²SCAN single point (18 atoms, 48 k-points): 10 s on 4 vCPUs (Intel Xeon).", "Our DFT code, HSE06 single point with band energies (18 atoms, 36 k-points, bands at 1 k-point): 47 s on 16 vCPUs (AMD EPYC).", "Our DFT code, r²SCAN single point with band energies (18 atoms, 81 k-points, bands at 4 k-points): 12 s on 4 vCPUs (Intel Xeon).", "Our DFT code, r²SCAN DFPT Γ-point phonons, permittivity and Born charges with their ground state (18 atoms, 48 k-points, further k-points of its own for the field's response): 40 s on 16 vCPUs (AMD EPYC).", "pydefect, finite-size charge corrections, 34 runs: 2 to 4 s each on 4 vCPUs, summing to 84 s.", "Its runs, timed or not, include those on the perfect crystal, and the semilocal search for the defect's structures."]}}